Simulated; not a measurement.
{"material": "amorphous Ga₀.₉Be₀.₁O₁.₀₅N₀.₂₆ on GaN", "family": "amorphous insulators on GaN and silicon carbide", "design": {"channel": "GaN", "host": "Ga", "guest": "Be", "share": 0.1, "nitrogen": 0.2}, "what": "one cell of amorphous Ga₀.₉Be₀.₁O₁.₀₅N₀.₂₆", "formula": "Be6Ga51N15O60", "method": "Quenched from the melt with the learned potential PET-MAD, which also gave the vibrations, and relaxed with its cell in r²SCAN (our DFT code). The gap with vibrations is from one snapshot, so its difference from the gap at rest is noisy. A gap is at Γ. It passes over one filled level for every 20 anions, and up to as many empty ones that are spread over fewer than ten atoms. The optical permittivity is from r²SCAN in VASP.", "check_against_measurements": {"summary": "Barriers for holes were compared with 18 photoemission values from three groups, mostly of simple oxides on GaN. A change of insulator within one group's values was 0.63 eV off, against 1.03 eV for predicting no change, but among the metal oxides alone it was hardly better than predicting no change. Barriers for electrons failed the same check (1.6 eV off, no better than no change), and oxynitrides, the interface's own dipole and the other properties are unchecked.", "properties": {"barrier for holes": {"bar": "missed, with an error in a change of 0.63 eV, where 0.5 was allowed and predicting no change gives 1.03", "least_change_taken_as_resolved": "0.65 eV"}}, "failed": {"barrier for electrons": "an error in a change of 1.63 eV, against a bar of 0.50 and 1.60 for predicting no change"}}, "known_limit": "Against 12 measured cases on GaN and SiC, ten of this method's conduction edges were within about 0.8 eV, as often high as low. MgO's was about 3 eV too low, and that of an oxide of Al and Ti 1.5 eV too high. So a change in the barrier for electrons between insulators was no better than predicting none.", "caveats": ["By our own rule, a cell is partly crystallised if its cations' strongest Bragg peak is over half a perfect crystal's. Glassy ones have 0.15 to 0.4 of it, and some lie between.", "The hybrid's gaps of these glasses can miss those of real films by about 2 eV either way. Silica's is 9.9 eV against a measured 8.9 (Afanas'ev and Stesmans, 2000), and MgO's barriers on GaN are 2.3 eV for holes and 0.1 for electrons, against a measured 1.2 and 2.8 (Supardan and colleagues, 2019)."], "quench_ps": 15.3, "partly_crystallised": false, "density_g_cm3": 4.996, "optical_permittivity_zz": 3.758, "gap_ev": {"r2scan": 2.279, "hse06": 3.227, "dielectric_dependent_pbe0": 4.098, "dielectric_dependent_pbe0_with_vibrations": 4.207}, "cations": {"Be": {"anions_around": 3.5, "median_bond_angstrom": 1.607}, "Ga": {"anions_around": 4.333, "median_bond_angstrom": 1.905}}, "largest_force_left_ev_angstrom": 0.32, "structure_from_learned_potential": {"lattice_angstrom": [[11.734, 0.0, 0.0], [0.0, 11.734, 0.0], [0.0, 0.0, 11.734]], "sites_fractional": [["Ga", 0.156, 0.7962, 0.6764], ["Ga", 0.5628, 0.1927, 0.1283], ["Ga", 0.7885, 0.9423, 0.6616], ["O", 0.6089, 0.4541, 0.8296], ["O", 0.1331, 0.4434, 0.5584], ["Be", 0.8124, 0.0596, 0.0661], ["Ga", 0.5622, 0.7463, 0.8933], ["Be", 0.9276, 0.9761, 0.8732], ["Ga", 0.9244, 0.1362, 0.2645], ["O", 0.4058, 0.8828, 0.6127], ["O", 0.7941, 0.3789, 0.561], ["Ga", 0.916, 0.7553, 0.5009], ["O", 0.4988, 0.513, 0.6242], ["O", 0.3265, 0.3695, 0.6313], ["O", 0.7385, 0.173, 0.0896], ["N", 0.9705, 0.0359, 0.3867], ["N", 0.188, 0.3338, 0.1033], ["O", 0.0145, 0.902, 0.9626], ["Ga", 0.0993, 0.9487, 0.4167], ["O", 0.7695, 0.8333, 0.5491], ["Be", 0.2555, 0.1323, 0.3845], ["O", 0.5779, 0.1069, 0.9423], ["Ga", 0.1035, 0.4553, 0.0297], ["O", 0.6958, 0.5995, 0.6001], ["O", 0.5371, 0.7194, 0.4855], ["Ga", 0.5851, 0.5618, 0.4884], ["O", 0.3701, 0.3702, 0.2201], ["O", 0.2212, 0.9203, 0.7558], ["O", 0.2409, 0.0214, 0.4524], ["Ga", 0.8351, 0.5327, 0.6185], ["N", 0.9539, 0.613, 0.559], ["Ga", 0.6721, 0.985, 0.895], ["O", 0.6874, 0.5022, 0.3827], ["Ga", 0.429, 0.7227, 0.6087], ["O", 0.4318, 0.0959, 0.7515], ["Ga", 0.2539, 0.5175, 0.6285], ["Ga", 0.1921, 0.721, 0.4629], ["Ga", 0.5041, 0.9389, 0.2439], ["O", 0.6754, 0.234, 0.7744], ["O", 0.8104, 0.3416, 0.9541], ["Ga", 0.9013, 0.1342, 0.4945], ["Ga", 0.2361, 0.3111, 0.2759], ["O", 0.2961, 0.0513, 0.946], ["O", 0.6049, 0.8182, 0.2602], ["Ga", 0.0785, 0.7446, 0.956], ["Ga", 0.2847, 0.0719, 0.1186], ["O", 0.407, 0.1797, 0.084], ["O", 0.7686, 0.4035, 0.2154], ["O", 0.6511, 0.9961, 0.7317], ["Ga", 0.4194, 0.1441, 0.9083], ["Ga", 0.6355, 0.8461, 0.4304], ["Ga", 0.1576, 0.9774, 0.9016], ["O", 0.0373, 0.3363, 0.9423], ["Be", 0.1685, 0.5917, 0.8396], ["Ga", 0.0284, 0.9265, 0.1267], ["Ga", 0.3399, 0.3356, 0.0605], ["O", 0.0356, 0.751, 0.1277], ["Ga", 0.0236, 0.1652, 0.7149], ["N", 0.9624, 0.259, 0.1696], ["N", 0.0107, 0.5258, 0.1455], ["Ga", 0.2711, 0.3355, 0.7828], ["O", 0.8197, 0.0475, 0.9343], ["O", 0.1505, 0.5901, 0.968], ["Ga", 0.6956, 0.5436, 0.2274], ["N", 0.8858, 0.0004, 0.1697], ["O", 0.8586, 0.079, 0.6324], ["Ga", 0.69, 0.2318, 0.9328], ["O", 0.2756, 0.6724, 0.1826], ["O", 0.9243, 0.6841, 0.9463], ["Ga", 0.5757, 0.1352, 0.6935], ["Be", 0.9227, 0.3318, 0.8808], ["O", 0.1166, 0.6273, 0.3649], ["Ga", 0.0794, 0.2245, 0.0601], ["Ga", 0.4996, 0.4084, 0.9238], ["O", 0.5003, 0.9564, 0.4048], ["N", 0.4888, 0.7277, 0.0452], ["O", 0.5867, 0.3186, 0.0255], ["Ga", 0.2684, 0.8272, 0.2325], ["O", 0.8635, 0.8806, 0.7882], ["N", 0.8053, 0.2072, 0.3765], ["O", 0.4894, 0.6991, 0.7516], ["O", 0.1709, 0.2384, 0.714], ["Ga", 0.3775, 0.9463, 0.7557], ["O", 0.1304, 0.9024, 0.2577], ["N", 0.7539, 0.6563, 0.1401], ["O", 0.5505, 0.2271, 0.571], ["O", 0.9217, 0.4435, 0.377], ["O", 0.4544, 0.8851, 0.8782], ["O", 0.0307, 0.2044, 0.5579], ["Ga", 0.0356, 0.5162, 0.4577], ["Ga", 0.7843, 0.3708, 0.3961], ["O", 0.1164, 0.7064, 0.7966], ["N", 0.2729, 0.6731, 0.596], ["Ga", 0.1198, 0.6329, 0.2064], ["Ga", 0.7873, 0.318, 0.7027], ["Ga", 0.6683, 0.1285, 0.3361], ["O", 0.476, 0.4415, 0.435], ["O", 0.5967, 0.058, 0.2073], ["O", 0.2176, 0.838, 0.9862], ["Ga", 0.997, 0.4004, 0.2469], ["Ga", 0.9038, 0.6459, 0.1003], ["O", 0.3057, 0.8031, 0.3861], ["O", 0.5346, 0.5333, 0.2143], ["O", 0.3971, 0.4858, 0.018], ["O", 0.821, 0.4661, 0.7661], ["O", 0.7195, 0.9831, 0.3906], ["Ga", 0.8199, 0.3092, 0.1083], ["O", 0.8861, 0.7849, 0.3507], ["Ga", 0.8548, 0.9301, 0.3183], ["Ga", 0.5036, 0.3958, 0.2917], ["O", 0.5795, 0.2581, 0.278], ["Ga", 0.3749, 0.846, 0.011], ["Ga", 0.4228, 0.6027, 0.1199], ["O", 0.2639, 0.249, 0.4381], ["N", 0.6836, 0.8451, 0.9667], ["Ga", 0.4707, 0.3601, 0.5702], ["O", 0.1215, 0.0699, 0.0702], ["N", 0.3792, 0.3014, 0.8924], ["Ga", 0.6457, 0.7687, 0.1103], ["O", 0.1256, 0.4, 0.3337], ["Ga", 0.3638, 0.9272, 0.4695], ["Ga", 0.803, 0.7607, 0.8796], ["Ga", 0.5999, 0.5856, 0.7265], ["N", 0.0816, 0.8278, 0.5289], ["N", 0.367, 0.931, 0.1573], ["Be", 0.7305, 0.5139, 0.852], ["N", 0.695, 0.6476, 0.848], ["O", 0.0341, 0.054, 0.8232], ["O", 0.9174, 0.2652, 0.7696], ["O", 0.2463, 0.1474, 0.2554], ["O", 0.2232, 0.49, 0.7815], ["Ga", 0.1699, 0.2883, 0.5561]]}, "structure_after_r2scan": {"lattice_angstrom": [[11.522, 0.147, -0.15], [0.147, 11.673, 0.206], [-0.15, 0.206, 11.82]], "sites_fractional": [["Ga", 0.1619, 0.7931, 0.6727], ["Ga", 0.5624, 0.1945, 0.128], ["Ga", 0.783, 0.9448, 0.6727], ["O", 0.6026, 0.4512, 0.8207], ["O", 0.1674, 0.4526, 0.5375], ["Be", 0.8099, 0.0638, 0.0623], ["Ga", 0.5671, 0.7421, 0.8994], ["Be", 0.9272, 0.9773, 0.8764], ["Ga", 0.9113, 0.1401, 0.2604], ["O", 0.4258, 0.8929, 0.606], ["O", 0.8025, 0.362, 0.5684], ["Ga", 0.9167, 0.757, 0.5193], ["O", 0.4657, 0.5669, 0.606], ["O", 0.369, 0.3736, 0.6462], ["O", 0.7406, 0.1809, 0.078], ["N", 0.9622, 0.0326, 0.3845], ["N", 0.1836, 0.329, 0.0961], ["O", 0.0191, 0.9069, 0.966], ["Ga", 0.0994, 0.9507, 0.4137], ["O", 0.7806, 0.8306, 0.5732], ["Be", 0.2785, 0.1287, 0.3942], ["O", 0.5719, 0.1097, 0.9423], ["Ga", 0.0944, 0.458, 0.028], ["O", 0.6879, 0.5647, 0.6126], ["O", 0.56, 0.7242, 0.4793], ["Ga", 0.5804, 0.5542, 0.4927], ["O", 0.3582, 0.3861, 0.2191], ["O", 0.2265, 0.9198, 0.7464], ["O", 0.2342, 0.0222, 0.4601], ["Ga", 0.8381, 0.5111, 0.6343], ["N", 0.9457, 0.6066, 0.5692], ["Ga", 0.6646, 0.9843, 0.9008], ["O", 0.6918, 0.5045, 0.3907], ["Ga", 0.4396, 0.7293, 0.6041], ["O", 0.4215, 0.1009, 0.7483], ["Ga", 0.2976, 0.526, 0.6217], ["Ga", 0.1943, 0.7254, 0.461], ["Ga", 0.5057, 0.9495, 0.2436], ["O", 0.665, 0.2265, 0.7677], ["O", 0.7897, 0.3632, 0.9471], ["Ga", 0.8982, 0.1313, 0.4894], ["Ga", 0.2331, 0.2996, 0.2529], ["O", 0.2827, 0.0605, 0.9465], ["O", 0.6055, 0.8235, 0.26], ["Ga", 0.0828, 0.7437, 0.9558], ["Ga", 0.2814, 0.0746, 0.1199], ["O", 0.4023, 0.1823, 0.0863], ["O", 0.77, 0.4069, 0.2184], ["O", 0.6441, 0.9884, 0.7393], ["Ga", 0.4111, 0.1445, 0.9057], ["Ga", 0.6778, 0.8172, 0.4238], ["Ga", 0.1631, 0.9695, 0.8888], ["O", 0.0194, 0.3491, 0.9401], ["Be", 0.1709, 0.5931, 0.8323], ["Ga", 0.0286, 0.9327, 0.1269], ["Ga", 0.3373, 0.3393, 0.0529], ["O", 0.0398, 0.7514, 0.1326], ["Ga", 0.0408, 0.1801, 0.7206], ["N", 0.9543, 0.2645, 0.1673], ["N", 0.0209, 0.5218, 0.1574], ["Ga", 0.2769, 0.3443, 0.7709], ["O", 0.8173, 0.047, 0.9332], ["O", 0.1538, 0.5856, 0.9621], ["Ga", 0.6965, 0.5468, 0.2364], ["N", 0.8805, 0.0003, 0.1701], ["O", 0.8223, 0.0958, 0.6227], ["Ga", 0.6813, 0.2388, 0.926], ["O", 0.2822, 0.673, 0.1882], ["O", 0.9299, 0.6828, 0.9554], ["Ga", 0.5668, 0.1252, 0.6896], ["Be", 0.9059, 0.3633, 0.857], ["O", 0.1196, 0.6254, 0.368], ["Ga", 0.065, 0.2292, 0.0544], ["Ga", 0.4925, 0.4126, 0.9166], ["O", 0.475, 0.0101, 0.3821], ["N", 0.4919, 0.7266, 0.0464], ["O", 0.5799, 0.3218, 0.0244], ["Ga", 0.2756, 0.8289, 0.2342], ["O", 0.8679, 0.8816, 0.7953], ["N", 0.7957, 0.2066, 0.3756], ["O", 0.4932, 0.7131, 0.7577], ["O", 0.1751, 0.2561, 0.6967], ["Ga", 0.3845, 0.945, 0.7473], ["O", 0.1319, 0.9015, 0.2599], ["N", 0.759, 0.6597, 0.1516], ["O", 0.5556, 0.1903, 0.5477], ["O", 0.9315, 0.4408, 0.3877], ["O", 0.4573, 0.897, 0.8814], ["O", 0.0265, 0.2005, 0.5574], ["Ga", 0.0357, 0.5271, 0.4716], ["Ga", 0.7877, 0.3691, 0.4041], ["O", 0.1133, 0.712, 0.7963], ["N", 0.2735, 0.6909, 0.5986], ["Ga", 0.1275, 0.6321, 0.2109], ["Ga", 0.7905, 0.2483, 0.6769], ["Ga", 0.6464, 0.1262, 0.3543], ["O", 0.486, 0.4214, 0.4442], ["O", 0.6087, 0.0602, 0.2043], ["O", 0.2234, 0.8329, 0.9762], ["Ga", 0.9968, 0.3924, 0.2577], ["Ga", 0.9084, 0.6469, 0.1082], ["O", 0.313, 0.8072, 0.3879], ["O", 0.5332, 0.5348, 0.2207], ["O", 0.3957, 0.4899, 0.0148], ["O", 0.8491, 0.4711, 0.7855], ["O", 0.711, 0.9787, 0.3998], ["Ga", 0.8099, 0.323, 0.1007], ["O", 0.8351, 0.7848, 0.3731], ["Ga", 0.844, 0.934, 0.3164], ["Ga", 0.4966, 0.3973, 0.2938], ["O", 0.5668, 0.2567, 0.2768], ["Ga", 0.38, 0.8491, 0.0107], ["Ga", 0.4218, 0.6023, 0.1182], ["O", 0.3012, 0.2352, 0.4673], ["N", 0.687, 0.8411, 0.969], ["Ga", 0.4359, 0.2977, 0.5318], ["O", 0.1147, 0.0774, 0.0877], ["N", 0.3727, 0.3041, 0.8935], ["Ga", 0.6468, 0.7727, 0.1152], ["O", 0.1198, 0.328, 0.3518], ["Ga", 0.3709, 0.9346, 0.464], ["Ga", 0.8043, 0.7551, 0.8817], ["Ga", 0.5963, 0.5896, 0.7335], ["N", 0.074, 0.8263, 0.5232], ["N", 0.368, 0.9315, 0.1515], ["Be", 0.7395, 0.496, 0.8613], ["N", 0.6985, 0.6378, 0.8569], ["O", 0.0366, 0.0532, 0.8151], ["O", 0.9144, 0.2588, 0.7735], ["O", 0.2642, 0.1435, 0.2659], ["O", 0.2355, 0.5013, 0.7678], ["Ga", 0.1585, 0.2933, 0.5249]]}, "run_times": ["r²SCAN and HSE06 on the channel's crystal in our DFT code (4 atoms): 11 s on 16 vCPUs (Intel Xeon).", "melt, quench and vibrations of the glass with PET-MAD, 6 runs (132 atoms): 1,112 to 2,345 s each on 4 vCPUs (AMD EPYC, Intel Xeon).", "r²SCAN relaxation of the glass in our DFT code, 6 runs (132 atoms): 238 to 666 s each on 16 vCPUs (AMD EPYC).", "levels of the glass in our DFT code, once with HSE06 and twice with dielectric-dependent PBE0, 6 runs (132 atoms): 430 to 1,389 s each on 16 vCPUs (AMD EPYC, Intel Xeon).", "melt and quench of the insulator on the channel with PET-MAD, 10 runs (313 atoms): 888 to 1,749 s each on 16 vCPUs (AMD EPYC, Intel Xeon).", "r²SCAN relaxation of the stack in our DFT code, 10 runs (403 atoms): 403 to 1,010 s each on 16 vCPUs (AMD EPYC, Intel Xeon)."]}